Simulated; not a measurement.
{"formula": "Pb3SnSe4", "space_group": "P4/mmm", "property": "electric field gradients and quadrupole couplings", "method": {"name": "r²SCAN+rVV10", "program": "dft", "known_error": "These runs use's own PAW data, which differ from the ground state's."}, "notes": ["The gradients are for atoms at rest. Vzz is the tensor's principal value of largest size. A site's number counts its element's sites in the structure's order.", "Spin–orbit coupling is left out, which can move the gradients at and beside Pb and Sn. In our tests it moved some heavy elements' by next to nothing, and Bi's in Bi₂Se₃ by over half.", "We haven't compared a gradient at Pb1 and Pb2 with measurement, so the known error doesn't cover it."], "caution": "Some of these results are doubtful; see the notes after them.", "structure": {"cell": {"a": 4.317, "c": 12.208}, "sites": [["Pb", "1a", 0, 0, 0], ["Pb", "2h", 0.5, 0.5, 0.2512], ["Sn", "1b", 0, 0, 0.5], ["Se", "1c", 0.5, 0.5, 0], ["Se", "1d", 0.5, 0.5, 0.5], ["Se", "2g", 0, 0, 0.2538]], "relaxed_in": "r²SCAN+rVV10", "starting_structure": "a calculated one from the Alexandria database"}, "values": {"sites": {"Pb1": {"Vzz_1e21_V_per_m2": 0.86, "asymmetry": 0.0, "Vzz_axis": "along c (towards a neighbouring Se)"}, "Pb2": {"Vzz_1e21_V_per_m2": -0.2, "asymmetry": 0.0, "Vzz_axis": "along c (towards a neighbouring Se)"}, "Sn": {"Vzz_1e21_V_per_m2": -0.31, "asymmetry": 0.0}, "Se1": {"Vzz_1e21_V_per_m2": -0.33, "asymmetry": 0.0}, "Se2": {"Vzz_1e21_V_per_m2": -3.54, "asymmetry": 0.0}, "Se3": {"Vzz_1e21_V_per_m2": 1.98, "asymmetry": 0.0}}}, "ground_state": {"method": "r²SCAN+rVV10", "program": "dft", "energy_above_hull_meV_per_atom": 15, "magnetic_order": "none"}, "notes_on_the_results": {"notes": ["By Löwdin's projections in the DFT code, Pb1's p orbital along the axis of Vzz holds 0.54 electrons, and the two across it 0.54 each on average; Pb2's p orbital along the axis of Vzz holds 0.54 electrons, and the two across it 0.54 each on average. These counts move charge from anions to cations, so they compare only between sites with like neighbours, and to about 0.03 electron. In our tests an imbalance of under 0.2 electron followed the gradient poorly.", "At Sn, Se1, Se2 and Se3, a coarser mesh of k-points may change the gradient by up to a quarter, or by 0.04 × 10²¹ V/m² where it is small.", "The remaining notes are on the crystal's structure and ground state.", "The ground state's bands, in r²SCAN+rVV10, touch or overlap only slightly, and that functional can close a real gap."]}, "run_times": {"this_property": ["r²SCAN+rVV10 single point with electric field gradients (8 atoms, 1,800 k-points): 2.4 min on 4 vCPUs (Intel Xeon).", "r²SCAN+rVV10 single point with electric field gradients on a coarser k-mesh as a check (8 atoms, 864 k-points): 30 s on 4 vCPUs (Intel Xeon).", "r²SCAN+rVV10 single point (8 atoms, 243 k-points): 9 s on 4 vCPUs (AMD EPYC).", "Together these used 12 vCPU-minutes."]}}